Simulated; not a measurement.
{"conductor": "Cu (fcc)", "boundary": "Σ7 (321)[-111] symmetric tilt boundary", "disorientation_deg": 38.2, "guest": "W", "series": ["The resistance that guests add to the Σ7 (321)[-111] symmetric tilt boundary of Cu (fcc)", "The resistance that W adds to conductors' grain boundaries"], "method": "Landauer transmission at zero bias between two semi-infinite perfect crystals, from plane-wave PAW DFT in our DFT code, in r²SCAN, PBEsol and LAK (the meta-GGA of Lebeda, Aschebrock and Kümmel), all on one structure. The junction's potential comes from a slab of 99 atoms, with about 15 Å or more of each crystal, k-points that span 38 Å or more, a Gaussian smearing of 0.1 eV and no search for lower electronic states. Each crystal's potential comes from a bulk run of its own. The plane waves fade out smoothly around 450 eV in r²SCAN, 360 eV in PBEsol and 570 eV in LAK. The conductance per area, G, is averaged over the electrons' energies at 300 K, with the atoms at rest, and is summed over 631 inequivalent k-points in r²SCAN, which the program refined. With G₁ and G₂ the perfect crystals' ballistic conductances, the specific resistance is 1/G − (1/G₁ + 1/G₂)/2, a formula that takes the arriving electrons' directions to be randomised. 1 fΩ m² is 10⁻¹⁵ Ω m². Those sizes and methods are of the cell with 4.18 guests per nm². The clean boundary has the same cutoffs, in its own repeat.", "structure_found_by": "The clean boundary is flat, ordered and at 0 K. 1,609 trials on interatomic potentials, ranked by the learned potential PET-MAD, proposed its forms. r²SCAN relaxed the best in a periodic bicrystal, whose boundaries are about 12 Å apart, and this is the lowest that ended soundly, or the simplest that ties with it. It was then set between two perfect crystals at r²SCAN's lattice, which were held at the offset of that bicrystal's grains, and r²SCAN relaxed the 18 Å between them again, in a slab with about 7 Å or more of each. At 1.05 guests per nm², a learned potential proposed the guest's sites, r²SCAN relaxed 7 of them, and the lowest sound one was taken. Each denser cell starts from that site in a smaller repeat, with no new search, so it needn't be the lowest form at its coverage, and whether it would form wasn't calculated. Every cell was relaxed as a bicrystal with guests at one of its two boundaries, whose grains could part and slide, and then between perfect crystals as the clean one was. The guests are an ordered array, and not a random one. The dilute guest had no moment over 0.1 μB, so no cell has spin.", "tests": "On 15 ordered grain boundaries in 11 conductors, 25 Å of each crystal in the slab changed the resistance by at most 0.5%. Relaxing a region about 10 Å thicker around each of those boundaries changed its resistance by at most 2%. As a second code, SIESTA with TBtrans repeated 200 of our smaller ordered boundaries in PBEsol, on the same structures and by the same formula. Of those, 95 had a guest, and 183 were drawn at random. It gave no result on 2 more. Our DFT code's whole resistance differed from SIESTA's by a median 1.3%, and by at most 20%. In seven null tests, in which the guest was the host's own atom in a shaken supercell, the resistance came within 1.5% of the clean boundary's, and our margin for a real change is twice that. Without the refined run, what the guests add in the main method moved by a median 0.2% of the clean boundary's resistance, and by at most 3%, in 51 cells of 19 cases. A null test at copper's coherent twin was then 3.6% off, so without that run the margin is 7% at a boundary that reflects under a tenth.", "lab_check": "We found no usable measurement of what a known amount of an impurity adds to a boundary's resistance. On elemental metals' clean boundaries this method missed its lab check, as in earlier studies, since real polycrystals resisted up to several times as much.", "the_dilute_site": {"about": "In r²SCAN, PBEsol and RPBE, on r²SCAN's structures, scaled to each method's lattice, at a fixed length and at 0 K. A negative energy favours the boundary over the guest's lowest site in the bulk. In 20 tests, twice the area moved such an energy by about 0.04 eV on average (3 to 6% of the mean size), and by 0.2 eV at most. The lab check above isn't of these energies.", "sort": "in place of Cu", "distance_from_the_boundary's_plane_A": 0.73, "segregation_energy_eV": {"r²SCAN": -0.53, "PBEsol": -0.54, "RPBE": -0.34}}, "by_coverage": [{"guests_per_nm2": 1.05, "guests'_spacing_along_their_rows_and_between_those_A": [9.1, 10.4], "doubts": ["Some of these results are doubtful; see the notes after them."], "results": {"r²SCAN": {"specific_resistance_fOhm_m2": 0.404, "conductance_per_fOhm_m2": 0.7834, "perfect_crystal's_ballistic_conductance_per_fOhm_m2": 1.15, "percent_of_channels_reflected": 31.6, "program's_estimate_of_the_k_sum's_error_in_the_conductance_percent": 0.8}, "PBEsol": {"specific_resistance_fOhm_m2": 0.403, "conductance_per_fOhm_m2": 0.7843, "perfect_crystal's_ballistic_conductance_per_fOhm_m2": 1.15, "percent_of_channels_reflected": 31.6, "program's_estimate_of_the_k_sum's_error_in_the_conductance_percent": 0.7}, "LAK": {"specific_resistance_fOhm_m2": 0.405, "conductance_per_fOhm_m2": 0.7813, "perfect_crystal's_ballistic_conductance_per_fOhm_m2": 1.14, "percent_of_channels_reflected": 31.6, "program's_estimate_of_the_k_sum's_error_in_the_conductance_percent": 0.7}}, "clean_boundary's_specific_resistance_fOhm_m2": {"r²SCAN": 0.157, "PBEsol": 0.155, "LAK": 0.162}, "added_resistance_fOhm_m2": {"r²SCAN": 0.247, "PBEsol": 0.247, "LAK": 0.242}, "added_as_percent_of_the_clean": {"r²SCAN": 158, "PBEsol": 159, "LAK": 149}, "agreement": "All 3 methods with a value have it raise the resistance, by 149% to 159%.", "in_r²SCAN": {"guest's_neighbours_within_1.25_times_its_shortest_bonds_A": {"Cu": [2.53, 2.59, 2.61, 2.61, 2.62, 2.64, 2.65, 2.69, 2.74, 2.79, 2.84, 2.84, 3.06]}, "widening_over_the_clean_boundary_A": 0.0, "grains'_slide_from_the_start_A": 0.02, "largest_change_in_a_distance_under_3.5_A_from_the_start_A": 0.04, "guest's_Bader_charge_e": 0.63}, "notes_on_the_results": {"doubts": ["In r²SCAN and PBEsol and LAK this cell or the clean one lacks the second, refined self-consistent run, so their difference is less sure."]}}, {"guests_per_nm2": 4.18, "guests'_spacing_along_their_rows_and_between_those_A": [4.4, 5.5], "doubts": ["Some of these results are doubtful; see the notes after them."], "results": {"r²SCAN": {"specific_resistance_fOhm_m2": 0.933, "conductance_per_fOhm_m2": 0.5536, "perfect_crystal's_ballistic_conductance_per_fOhm_m2": 1.15, "percent_of_channels_reflected": 51.7, "program's_estimate_of_the_k_sum's_error_in_the_conductance_percent": 0.7}, "PBEsol": {"specific_resistance_fOhm_m2": 0.92, "conductance_per_fOhm_m2": 0.558, "perfect_crystal's_ballistic_conductance_per_fOhm_m2": 1.15, "percent_of_channels_reflected": 51.3, "program's_estimate_of_the_k_sum's_error_in_the_conductance_percent": 0.7}, "LAK": {"specific_resistance_fOhm_m2": 0.938, "conductance_per_fOhm_m2": 0.5514, "perfect_crystal's_ballistic_conductance_per_fOhm_m2": 1.14, "percent_of_channels_reflected": 51.7, "program's_estimate_of_the_k_sum's_error_in_the_conductance_percent": 0.7}}, "clean_boundary's_specific_resistance_fOhm_m2": {"r²SCAN": 0.157, "PBEsol": 0.155, "LAK": 0.162}, "added_resistance_fOhm_m2": {"r²SCAN": 0.777, "PBEsol": 0.764, "LAK": 0.776}, "added_as_percent_of_the_clean": {"r²SCAN": 496, "PBEsol": 492, "LAK": 478}, "agreement": "All 3 methods with a value have it raise the resistance, by 478% to 496%.", "in_r²SCAN": {"guest's_neighbours_within_1.25_times_its_shortest_bonds_A": {"Cu": [2.56, 2.57, 2.6, 2.61, 2.62, 2.63, 2.64, 2.66, 2.68, 2.9, 2.94, 2.95, 3.04]}, "widening_over_the_clean_boundary_A": 0.0, "grains'_slide_from_the_start_A": 0.1, "largest_change_in_a_distance_under_3.5_A_from_the_start_A": 0.11, "guest's_Bader_charge_e": 0.66}, "notes_on_the_results": {"doubts": ["In r²SCAN and PBEsol and LAK this cell or the clean one lacks the second, refined self-consistent run, so their difference is less sure."]}}], "the_boundary": {"about": "In r²SCAN, for the clean boundary in the periodic bicrystal. A bond joins atoms within 3.05 Å. An atom is disturbed if its neighbours lie, as a root mean square, over a tenth of the shortest bond from their places in either grain.", "lattice_constants_A": [3.576, 3.576, 3.576], "energy_J_m2": 0.951, "excess_volume_A3_per_A2": 0.25, "repeat's_area_A2": 23.9, "the_boundary's_plane_is": "no mirror or glide plane", "disturbed_atoms_per_nm2": 41.8, "net_bonds_missing_per_nm2": 16.7, "shortest_distances_A": {"bicrystal": {"Cu–Cu": 2.31}, "bulk": {"Cu–Cu": 2.53}}}, "structure_at_4.18_guests_per_nm2": {"guest's_place_among_the_atoms_between_counted_from_0": 16, "repeat_in_the_plane_A": [[4.1288, 3.8621, 0.0], [-2.0644, 3.8621, 0.0]], "lower_crystal": {"fills_the_heights_below_A": 3.204, "vectors_A": [[-2.0644, 3.8621, 0.0], [-4.1288, -3.8621, 0.0], [0.0, -2.4828, 0.4778]], "atoms_A": [["Cu", -0.805, 3.984, 6.31]]}, "atoms_between_A": [["Cu", 1.256, 3.434, 3.443], ["Cu", -0.813, 4.812, 3.92], ["Cu", -0.812, 2.33, 4.405], ["Cu", 3.316, 3.714, 4.877], ["Cu", 1.244, 5.096, 5.353], ["Cu", 1.247, 2.611, 5.83], ["Cu", -0.817, 3.981, 6.314], ["Cu", 3.3, 5.367, 6.802], ["Cu", 1.249, 6.77, 7.276], ["Cu", 1.249, 4.271, 7.743], ["Cu", 1.245, 1.763, 8.184], ["Cu", -0.815, 3.134, 8.733], ["Cu", 3.26, 4.58, 9.263], ["Cu", 1.257, 5.977, 9.626], ["Cu", 1.215, 3.365, 10.088], ["Cu", -0.898, 4.799, 10.523], ["W", -0.715, 2.426, 11.597], ["Cu", 3.222, 3.66, 11.708], ["Cu", 1.192, 5.032, 11.779], ["Cu", -1.043, 4.746, 12.895], ["Cu", 0.976, 3.311, 13.366], ["Cu", 0.993, 5.997, 13.879], ["Cu", 3.024, 4.615, 14.103], ["Cu", -1.079, 3.15, 14.738], ["Cu", 0.973, 1.757, 15.26], ["Cu", 0.988, 4.276, 15.692], ["Cu", 3.039, 2.932, 16.179], ["Cu", 3.027, 5.377, 16.632], ["Cu", -1.092, 3.991, 17.138], ["Cu", 0.965, 2.622, 17.61], ["Cu", 0.966, 5.11, 18.082], ["Cu", 3.028, 3.729, 18.572], ["Cu", -1.101, 2.342, 19.039], ["Cu", 0.963, 0.966, 19.52], ["Cu", 0.959, 3.45, 19.994], ["Cu", 0.959, 5.931, 20.473], ["Cu", 3.022, 4.552, 20.956]], "upper_crystal": {"fills_the_heights_above_A": 21.189, "vectors_A": [[2.0644, -3.8621, 0.0], [4.1288, 3.8621, 0.0], [0.0, 2.4828, 0.4778]], "atoms_A": [["Cu", 3.02, 3.722, 18.56]]}}, "run_times": ["r²SCAN relaxation between two leads, in our DFT code (67 atoms): 10 s on one H200.", "r²SCAN relaxation of a bicrystal and its third vector, in our DFT code (200 atoms): 18 s on one H100.", "r²SCAN relaxation of a bicrystal and its third vector, in our DFT code (200 atoms): 150 s on 32 vCPUs (Intel Xeon).", "r²SCAN relaxation between two leads, in our DFT code, 2 runs (67 to 268 atoms): 15 to 29 s each on one H100.", "r²SCAN transmission in our DFT code, 2 runs (99 to 396 atoms): 106 to 385 s each on one H100.", "PBEsol transmission in our DFT code (396 atoms): 419 s on one H100.", "LAK transmission in our DFT code, 2 runs (99 to 396 atoms): 151 to 431 s each on one H100.", "PBEsol transmission in our DFT code, 2 runs (99 atoms): 2,699 to 2,897 s each on 32 vCPUs (AMD EPYC, Intel Xeon).", "r²SCAN relaxation of a bicrystal and its third vector, in our DFT code, 2 runs (50 atoms): 48 to 54 s each on 16 vCPUs (AMD EPYC, Intel Xeon 6975P-C).", "r²SCAN transmission in our DFT code (99 atoms): 703 s on 32 vCPUs (Intel Xeon).", "LAK transmission in our DFT code (99 atoms): 685 s on 32 vCPUs (AMD EPYC)."]}